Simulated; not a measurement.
{"formula": "In3Te", "space_group": "P4/mmm", "property": "orbital make-up of the electronic states", "method": {"name": "r²SCAN+rVV10, with Löwdin's projections of the states", "program": "our DFT code", "known_error": "In our tests on 61 crystals, our DFT code and VASP agreed within 0.05 eV on a centre and 1 point on a share nine times in ten, but another choice of orbitals often changes a share by 10 to 60% of itself, and typically moves a centre by 0.1 eV, or by 0.3 for an early metal's d and 0.7 for a metal's p."}, "notes": ["Our DFT code projects the states on free atoms' orbitals, made orthogonal by Löwdin's method, and our own script averages over energy, so counts and shares are approximate.", "A shell's centre is the mean energy of the middle 80% of its filled states, over all its element's atoms, and its marks are the means around their 10% and 90% points. Its count includes its share of the bonds, so a formally empty shell has one too.", "Energies are from the Fermi level, and states are counted down to −17 eV. A shell may have gaps between its marks, so its centre is a mean and needn't be a level. Weight in a distant band can pull a mark far out, and the centre too.", "Densities of states are of both spins, and are converged to about 5%, except beside narrow peaks and in dips. Those at the Fermi level are averaged over about 0.1 eV, so beside a steep edge they take in its tail.", "The rest of the states lies in shells that aren't named, such as most elements' outer s, or in no orbital, as between the atoms.", "These states are calculated without spin–orbit coupling, which would split In 5p and Te 5p."], "values": {"filled_shells": {"In 5s": {"electrons_per_atom": 1.5, "centre_eV": -4.33, "lower_mark_eV": -7.6, "upper_mark_eV": -1.1}, "In 5p": {"electrons_per_atom": 1.5, "centre_eV": null, "lower_mark_eV": null, "upper_mark_eV": -0.8}, "Te 5s": {"electrons_per_atom": 1.8, "centre_eV": -11.19, "lower_mark_eV": -12.3, "upper_mark_eV": -6.0}, "Te 5p": {"electrons_per_atom": 4.2, "centre_eV": -2.9, "lower_mark_eV": -6.2, "upper_mark_eV": -0.9}}, "states_at_the_fermi_level_per_eV_per_atom": 0.3, "mean_states_per_eV_per_atom_in_ranges_from_the_fermi_level": {"−1.5 to 0 eV": 0.45, "−0.3 to 0 eV": 0.27, "0 to 0.3 eV": 0.31, "0 to 1.5 eV": 0.46}, "shares_at_the_fermi_level_percent": {"In 5p": 56, "In 5s": 22, "Te 5p": 18, "Te 5s": 1, "the rest": 3}, "states_at_the_fermi_level_per_eV_per_atom_of_its_element": {"In 5s": 0.088, "In 5p": 0.22, "Te 5s": 0.017, "Te 5p": 0.22}}, "structure": {"cell": {"a": 3.963, "c": 7.123}, "sites": [["In", "1a", 0, 0, 0], ["In", "2h", 0.5, 0.5, 0.2549], ["Te", "1b", 0, 0, 0.5]], "relaxed_in": "r²SCAN+rVV10", "starting_structure": "a calculated one from the Alexandria database"}, "ground_state": {"method": "r²SCAN+rVV10", "program": "our DFT code", "energy_above_hull_meV_per_atom": 127, "magnetic_order": "none"}, "notes_on_the_results": {"notes": ["Part of In 5p lies far down, among the s bands, which pull its lower mark down to −9.7 eV, and can pull its centre too, which comes out at −3.96 eV, so neither is given as a value.", "Within 1.5 eV of the Fermi level the density of states, per eV and atom and averaged over about 0.1 eV, is highest (0.63) at −0.90 eV. Within 1.5 eV of the Fermi level it is lowest (0.26) at −0.30 eV."]}, "run_times": {"this_property": ["Our DFT code, r²SCAN+rVV10 single point with density of states (4 atoms, 405 k-points, 2,601-point k-mesh for the density of states): 24 s on 4 vCPUs (AMD EPYC)."]}}